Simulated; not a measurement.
{"formula": "Hf4PdZn", "space_group": "Cmmm", "property": "electric field gradients and quadrupole couplings", "method": {"name": "r²SCAN", "program": "our DFT code", "known_error": "In our tests on 74 crystals, 83 quadrupole couplings of various elements lay typically 10% from the measured ones, and within 25% four times in five, though small ones can be far off."}, "notes": ["The gradients are for atoms at rest. Vzz is the tensor's principal value of largest size. A coupling is the size of eQVzz/h, for the isotope's tabulated quadrupole moment Q (Stone, IAEA, INDC(NDS)-0833, 2021). A site's number counts its element's sites in the structure's order.", "Spin–orbit coupling is left out, which can move the gradients at and beside Hf. In our tests it moved some heavy elements' by next to nothing, and Bi's in Bi₂Se₃ by over half.", "The gradient at Pd is what is left of large parts that cancel. In our repeats of gradients over 0.3 × 10²¹ V/m² that passed our other checks, our DFT code's and VASP's sizes differed by over a quarter at 3 of 36 sites of Pd and 12 of 55 of Pt."], "caution": "Some of these results are doubtful; see the notes after them.", "structure": {"cell": {"a": 4.503, "b": 11.495, "c": 4.505}, "sites": [["Hf", "4i", 0, 0.3407, 0], ["Hf", "4j", 0, 0.1597, 0.5], ["Pd", "2a", 0, 0, 0], ["Zn", "2c", 0.5, 0, 0.5]], "relaxed_in": "r²SCAN", "starting_structure": "a guess, made by putting other elements into another crystal's structure, and relaxing or resizing it with learned potentials"}, "values": {"sites": {"Hf1": {"Vzz_1e21_V_per_m2": -3.1, "asymmetry": 0.05, "isotope": "177Hf", "quadrupole_coupling_size_MHz": 253, "highest_NQR_line_MHz": 54.2}, "Hf2": {"Vzz_1e21_V_per_m2": 2.67, "asymmetry": 0.12, "isotope": "177Hf", "quadrupole_coupling_size_MHz": 217, "highest_NQR_line_MHz": 46.5}, "Pd": {"Vzz_1e21_V_per_m2": -5.64, "asymmetry": 0.09, "isotope": "105Pd", "quadrupole_coupling_size_MHz": 90.0, "highest_NQR_line_MHz": 27.0}, "Zn": {"Vzz_1e21_V_per_m2": -3.91, "asymmetry": 0.18, "Vzz_axis": "along b", "isotope": "67Zn", "quadrupole_coupling_size_MHz": 11.5, "highest_NQR_line_MHz": 3.44}}}, "ground_state": {"method": "r²SCAN", "program": "our DFT code", "energy_above_hull_meV_per_atom": 0, "magnetic_order": "none"}, "notes_on_the_results": {"notes": ["At Hf1, Hf2 and Pd, a coarser mesh of k-points may change the gradient by up to a quarter, or by 0.04 × 10²¹ V/m² where it is small."]}, "run_times": {"this_property": ["Our DFT code, r²SCAN single point with electric field gradients (6 atoms, 3,600 k-points): 29 s on 16 vCPUs (AMD EPYC).", "Our DFT code, r²SCAN single point with electric field gradients (6 atoms, 1,600 k-points): 66 s on 4 vCPUs (AMD EPYC).", "Together these used 12 vCPU-minutes."]}}